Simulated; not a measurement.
{"formula": "RbNa2BiCl6", "space_group": "R3", "property": "relaxed structure and formation energy", "method": {"name": "r²SCAN+rVV10", "program": "dft"}, "notes": ["A learned potential took the relaxation's first steps, and DFT finished it. No distortion of lower symmetry was looked for, except any that an order of spins or orbitals brings, so the crystal may be unstable against one.", "The values with spin–orbit coupling rest on a further run, with no atom moved. All the others leave it out. In our tests on four compounds of Pb, formation energies lay 0.12 eV per atom below measured enthalpies on average without the coupling, and 0.03 below with it.", "The hull is built from a list of measured and predicted phases of these elements, in the same method. Most of those were relaxed by a learned potential and then loosely by DFT, which in a few left the potential's cell as it was.", "Without spin–orbit coupling, which lowers free atoms of Tl, Pb, Bi and Po, the cohesive energy is too high.", "A label such as Na1 counts that element's sites, in the structure's order.", "The formation energy is relative to bcc Rb, bcc Na, rhombohedral Bi and Cl₂ molecules.", "Our list of phases has no other structure of this formula, so none was compared.", "Without spin–orbit coupling, the gap in r²SCAN+rVV10 of a compound of Pb, Bi or Po can be far wider than the real one, as it is in PbTe and Bi₂Te₃.", "With spin–orbit coupling a gap in r²SCAN+rVV10 is usually too narrow, so it needn't be nearer the real one than the gap without."], "structure": {"cell": {"a": 7.188, "c": 19.165}, "sites": [["Rb", "3a", 0, 0, 0], ["Na", "3a", 0, 0, 0.2076], ["Na", "3a", 0, 0, 0.7266], ["Bi", "3a", 0, 0, 0.529], ["Cl", "9b", 0.0107, 0.3397, 0.7943], ["Cl", "9b", 0.1001, 0.7471, 0.2879]], "relaxed_in": "r²SCAN+rVV10", "before_relaxation": {"source": "a calculated one from the Alexandria database", "space_group": "R3", "cell": {"a": 7.351, "c": 19.884}, "sites": [["Rb", "3a", 0, 0, 0], ["Na", "3a", 0, 0, 0.2032], ["Na", "3a", 0, 0, 0.7215], ["Bi", "3a", 0, 0, 0.5235], ["Cl", "9b", 0.0024, 0.3405, 0.7887], ["Cl", "9b", 0.0926, 0.7332, 0.2791]]}}, "values": {"formation_energy_eV_per_atom": -1.817, "energy_above_hull_meV_per_atom": 28, "cohesive_energy_eV_per_atom": 3.17, "band_gap_eV": 4.44, "gap_is_direct": false, "least_direct_gap_eV": 4.57, "density_g_per_cm3": 3.21, "volume_Å3_per_atom": 28.59, "magnetic_order": "none", "formation_energy_with_spin_orbit_eV_per_atom": -1.773, "band_gap_with_spin_orbit_eV": 3.4, "least_direct_gap_with_spin_orbit_eV": 3.42, "dimensions_of_bonding": 3, "is_polar": true, "nearest_neighbours_Å": {"Bi–Cl": 2.69, "Na–Cl": 2.73, "Rb–Cl": 3.17}, "neighbours": {"Rb": "6 Cl (3 at 3.17 and 3 at 3.38 Å) [RbCl₆ octahedron, angles 73 to 113°]", "Na1": "6 Cl (3 at 2.74 and 3 at 2.79 Å) [NaCl₆ octahedron, angles 79 to 98°]", "Na2": "6 Cl (3 at 2.73 and 3 at 2.86 Å) [NaCl₆ octahedron, angles 76 to 99°]", "Bi": "6 Cl (3 at 2.69 and 3 at 2.78 Å) [BiCl₆ octahedron, angles 81 to 100°]", "Cl1": "2 Na at 2.73 and 2.79 Å, 1 Bi at 2.78 Å and 1 Rb at 3.38 Å", "Cl2": "1 Bi at 2.69 Å, 2 Na at 2.74 and 2.86 Å and 1 Rb at 3.17 Å"}, "shortest_distances_of_other_pairs_Å": {"Na–Bi": 3.79, "Rb–Na": 3.98}, "lowest_mixture_of_other_formulas": [{"formula": "NaCl", "space_group": "Fm-3m", "share_of_atoms": 0.4, "formation_energy_eV_per_atom": -2.147, "structure_is_from": "the Materials Project"}, {"formula": "RbBi2Cl7", "space_group": "P-1", "share_of_atoms": 0.333, "formation_energy_eV_per_atom": -1.485, "structure_is_by_analogy": true}, {"formula": "Rb2BiCl5", "space_group": "Pnma", "share_of_atoms": 0.267, "formation_energy_eV_per_atom": -1.843, "structure_is_from": "Alexandria"}], "energy_above_that_mixture_meV_per_atom": 28}, "notes_on_the_results": {"notes": ["Through its 6 Cl, Na1 shares edges with 3 Bi, and corners with 6 Na (Na–Cl–Na 131 to 155°). Through its 6 Cl, Na2 shares a face with 1 Bi, and corners with 6 Na (Na–Cl–Na 131 to 155°) and 3 Bi. Through its 6 Cl, Bi shares a face with 1 Na, edges with 3 Na, and corners with 3 Na. That count leaves out Rb.", "No moments survive from a start with parallel spins.", "The band gap is indirect, from a point near k = (0.34, −0.24, 0.06) to the zone-boundary point k = (0, 0, 1.5). The least direct gap lies at the zone-boundary point k = (0, 0, 1.5). Here k is in the reciprocal axes of the conventional cell."], "on_the_method": {"known_error": "On compounds with a large volume per atom in our tests, it missed measured formation enthalpies by 0.06 eV per atom and volumes by 1.7% on average. Its competing phases and elements may have used any of our builds. Put on one zero, their energies agreed within 0.13 meV per atom in nine of ten, but about one magnetic run in fifty ended in another state."}}, "run_times": {"relaxation_and_ground_state": ["The learned potential PET-MAD, first guess at the structure, which DFT may not use (10 atoms): 10 s on 4 vCPUs (AMD EPYC).", "r²SCAN+rVV10 single point, 3 runs (10 atoms): from 8 s (25 k-points) to 25 s (162 k-points) on 4 vCPUs (Intel Xeon), summing to 52 s.", "r²SCAN+rVV10 relaxation (10 atoms, 50 k-points, 6 steps): 6 s on 16 vCPUs (AMD EPYC).", "r²SCAN+rVV10 single point with band energies, 2 runs (10 atoms, 50 k-points): 19 s (bands at 41 k-points) and 19 s (bands at 18 k-points) on 4 vCPUs (Intel Xeon).", "r²SCAN+rVV10+SOC single point with band energies, 2 runs (10 atoms, 25 k-points): 10 s (bands at 10 k-points) and 13 s (with a search for the band edges over many further k-points) on 16 vCPUs (Intel Xeon).", "Together these used 14 vCPU-minutes."]}}